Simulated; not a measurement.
{"formula": "CrP4", "space_group": "C2/c", "property": "sound speeds, the Debye temperature, and rough estimates of the thermal conductivity", "method": {"name": "Christoffel's equation for sound, starting from the crystal as relaxed in r²SCAN+rVV10", "program": "dft", "run_in": "r²SCAN+rVV10", "by_quantity": ["Debye temperature, longitudinal speed of sound, transverse speed of sound: r²SCAN+rVV10, from the elastic constants"], "in_general": "The elastic constants, from strained cells in the ground state's own method, give the speeds and the Debye temperature. Cahill's model gives the conductivity of a glass, and Slack's formula a rough one for the crystal, with no scattering calculated and the anharmonicity guessed from Poisson's ratio. In our test on 51 measured crystals, with r²SCAN's elastic constants, Slack's was typically off by a factor of 2.6, either way. The ground state's own program gives the stresses. Our own scripts fit the elastic constants to them, and apply the published formulas."}, "structure": {"cell": {"a": 5.179, "b": 10.811, "c": 5.88, "beta": 111.05}, "sites": [["Cr", "4e", 0, 0.0686, 0.25], ["P", "8f", 0.2269, 0.2742, 0.8109], ["P", "8f", 0.2271, 0.4155, 0.3196]], "relaxed_in": "r²SCAN+rVV10", "starting_structure": "a calculated one from the Materials Project"}, "values": {"longitudinal_sound_speed_of_a_polycrystal_in_km/s": 7.33, "shear_sound_speed_of_a_polycrystal_in_km/s": 4.58, "Debye_mean_of_the_sound_speeds_in_km/s": 4.83, "highest_sound_speed_in_any_direction_in_km/s": 9.37, "lowest_sound_speed_in_any_direction_in_km/s": 2.65, "acoustic_impedance_of_a_polycrystal_in_MRayl": 27.9, "Debye_temperature_from_the_elastic_constants_in_K": 578, "least_lattice_thermal_conductivity_at_300_K_by_Cahill's_model_in_W/(m_K)": 1.2, "lattice_thermal_conductivity_at_300_K_by_Slack's_formula_in_W/(m_K)": 27.5}, "notes_on_the_results": {"notes": ["Sound, from the elastic constants by the DFT code's r²SCAN+rVV10: in a polycrystal 7.33 km/s lengthwise and 4.58 in shear, from a bulk modulus of 97.9 GPa, a shear modulus of 79.7 GPa and a density of 3.80 g/cm³. Its acoustic impedance is 27.9 MRayl.", "The three waves' speeds in km/s are 9.02, 6.18 and 4.44 along a; 8.32, 6.24 and 2.65 along b; 6.46, 4.95 and 2.89 along c. Over all directions they range from 2.65 to 9.37.", "Debye temperature: 578 K, from a mean speed of 4.83 km/s, which is over the single crystal's directions and weights the slowest waves most.", "Cahill's model gives 1.20 W/(m K) at 300 K for the conductivity that its lattice would have as a glass, which is roughly the least that it could have.", "Slack's formula gives 27 W/(m K) at 300 K, for 10 atoms in the primitive cell and a Grüneisen parameter of 1.21, which is only guessed from Poisson's ratio, 0.18. No scattering of phonons was calculated."]}, "run_times": {"this_calculation": ["r²SCAN+rVV10 relaxation in a fixed cell for the elastic constants, 9 runs (20 atoms, 660 k-points, spin-polarised): from 3.2 min (2 steps) to 23 min (5 steps) on 16 vCPUs, summing to 94 min."]}}